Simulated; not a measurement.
{"film": "amorphous In–Ga–Zn oxide (In:Ga:Zn = 5:1:3)", "defect": "one added H", "method": "Plane-wave PAW DFT in VASP 6.6.1, with the potentials In_d, Ga_d_GW, Zn, O and H, at 450 eV, in a periodic amorphous cell of about 72 metal atoms, made self-consistent at the one k-point (¼, ¼, ¼). Each run begins with a rough one in PBEsol, which in a charged cell gives a BRMIX warning, as it starts from neutral atoms. Every run is a single point at a structure that r²SCAN relaxed in our DFT code, in a cell that a learned potential had quenched. A defect's structure is a minimum from a search about one site. It needn't be the lowest there, nor its charge the stable one. The cell has one defect for about 100 O, and a uniform background cancels any charge. Its O are matched to the perfect film's by the least movement, which also names any vacant site, and a distance from the defect is from the nearest of that site and its H. r²SCAN and LAK are meta-GGAs, and HSE06 is a screened hybrid. A shift is a core electron's binding energy, as XPS sees it, less its element's mean in the perfect cell. An initial-state shift has no hole, and is that of the depth of r²SCAN's 1s level, for the metals too. A shift with the hole comes from the cost in total energy of taking an electron from one atom's O 1s, In 3d, Ga 2p or Zn 2p shell and out of the cell, while the valence electrons relax, without spin, and the atoms and the other core electrons are held. That cost less the 1s level's depth is set against its mean over eight O, or two atoms of that metal, drawn at random from the perfect cell, and the difference is added to the initial-state shift. A defect's cell is aligned with the perfect one on the levels of the half of the atoms that lie furthest from the defect. The atoms described are any hydroxyl's O, the nearest metal to any H on metal and, where electrons are trapped, the nearby metal or pair of metals whose spheres gain most s electrons in r²SCAN. Beside an H, those must also match the metals that hold the electrons in our DFT code. If that leaves no O or no metal, the most changed one is added, which is that within 4 Å whose 1s level the defect moves most, up or down. In, Ga and Zn count as bonded to O within 2.65, 2.35 and 2.5 Å, and to H within 2.45, 2.2 and 2.25, and H to O within 1.3.", "film's_making": "The film is modelled by 6 cubic, periodic and stoichiometric cells of 168 atoms, with no surface and no hydrogen of their own. A learned potential cooled each from a melt, at 10 K/ps from 1,900 to 700 K, at no pressure. 2 more of this film's cells were dropped for beginning to crystallise. r²SCAN relaxed the cells to zero pressure, though a cube keeps a shear stress of about 1 GPa, and aged them: it put a vacancy (neutral, and +2) or a proton at each O, or a hydride beside each metal atom, relaxed, undid that and relaxed again, and kept any form that was over 0.04 eV lower with no O–O or metal–metal bond. A wider search can still find lower ones. A sputtered or ALD film isn't made so, and its structure may differ.", "known_errors": "An initial-state shift can have the wrong sign beside a defect: in our first 450 or so defects, r²SCAN's hole added 0.4 to 1.0 eV at a hydroxyl, and took 0.3 to 1.0 eV from a metal with trapped electrons, 0.2 ± 0.1 from a hydride's metal and 0.1 ± 0.2 from an O beside a vacancy. Beside a charged defect that was alone, with no free carriers, the shifts would be roughly 0.2 eV higher for each positive charge and lower for each negative one, which can be 100% of them, and that isn't added. The few drawn atoms leave the zero of the shifts with a hole unsure by about 0.04 eV, or 8% of a shift of 0.5 eV. In five defects' cells, a cutoff of 600 eV or four k-points moved r²SCAN's shifts by at most 0.01 eV, or 2% of their mean size. Between gases, such shifts were within about 5% of those of PySCF with all electrons, though each metal had only two or three gases. No larger cell was tried, and no second code has repeated a film.", "lab_check": "Against hydroxyls' measured O 1s shifts in eight crystalline hydroxides and oxyhydroxides, r²SCAN's were 14% (0.16 eV) off on average, mostly too small, which passes our bar of 25%. LAK's and HSE06's were 12% off. In amorphous InGaZnO₄, ZnGa₂O₄ and ZnAl₂O₄, seven separations of O 1s from a metal's line, less the same in that metal's own oxide, were 92% (0.23 eV) off in r²SCAN, which misses that bar, though the sources themselves scatter by 0.1 to 0.3 eV. The shifts of metal–metal bonds in GaSe and InSe had the right sign and were 33% too small, but are too few for a test. No shift at a vacancy or a hydride was checked.", "series": "XPS shifts: added H atoms in amorphous In–Ga–Zn oxide (In:Ga:Zn = 5:1:3)", "cell": {"name": "cell 4, site 110", "atoms_with_no_defect": "In40 Ga8 Zn24 O96", "side_Å": 13.02, "film's_density_g/cm³": 6.31}, "charge": "−1", "hydrogen_is": "H on metal", "atoms_within_4_Å_of_the_defect_or_described_below,_by_their_numbers_in_this_cell,_xyz_in_Å": "H 168: 0.00 0.00 0.00; In 26: -0.85 -0.43 1.79; In 14: -0.73 -1.29 -1.39; Zn 49: 2.14 -0.05 -1.05; O 94: -1.44 -1.96 0.47; O 131: 1.26 -1.60 -1.88; O 114: -1.68 1.61 1.49; O 83: 2.49 -0.81 0.91; O 80: 1.48 1.65 -1.73; Zn 60: -2.36 1.50 -0.37; O 158: -2.12 0.21 -1.91; O 164: 0.61 0.69 2.86; In 17: 2.65 0.85 2.25; In 27: -0.02 2.79 2.39; O 153: 0.72 3.59 0.52; O 121: -0.02 -2.00 3.12; In 6: 1.88 -2.48 2.20; O 92: 1.01 -3.64 0.65; O 97: -1.99 3.12 -1.29; O 85: -2.60 -0.52 2.93; In 19: 2.46 3.09 -0.60", "about_this_form": ["This form came from a search for H on metal, which usually isn't the lowest at this charge: in r²SCAN a hydroxyl beside a metal–metal bond is often lower."], "atoms": [{"line": "O 1s of atom 164", "is": "the most changed O within 4 Å", "neighbours_(and_how_many_O_each_metal_has)": "In at 2.13 Å (5 O), In at 2.14 Å (5 O), In at 2.21 Å (6 O), In at 2.24 Å (6 O)", "from_the_defect_Å": 3.0, "in_the_perfect_film": "In at 2.12 Å (6 O), In at 2.15 Å (6 O), In at 2.17 Å (5 O), In at 2.19 Å (6 O)", "moved_from_there_Å": 0.3, "initial-state_shift_in_r²SCAN_eV": 0.15, "of_which_the_change_from_the_perfect_film_eV": 0.34, "shift_with_the_hole_eV": {"r²SCAN": -0.01, "LAK": -0.03, "HSE06": 0.01}}, {"line": "In 3d of atom 26", "is": "the nearest metal to an H on metal", "neighbours": "O at 2.10, 2.10, 2.13, 2.22 and 2.23 Å; H at 2.02 Å; nearest metal Zn at 3.26 Å", "from_the_defect_Å": 2.02, "in_the_perfect_film": "O at 2.10, 2.12, 2.14, 2.16, 2.19 and 2.48 Å; nearest metal In at 3.26 Å", "moved_from_there_Å": 0.16, "initial-state_shift_in_r²SCAN_eV": -0.29, "of_which_the_change_from_the_perfect_film_eV": 0.12, "shift_with_the_hole_eV": {"r²SCAN": -0.36, "LAK": -0.4, "HSE06": -0.4}}], "other_atoms_within_4_Å": {"columns": "the atom (and its neighbours), its distance from the defect in Å, its initial-state shift in r²SCAN, and the change in that from the perfect film, in eV", "rows": ["In 14 (4 O and 1 H, was 5 O) 2.03 0.11 -0.10", "Zn 49 (4 O) 2.38 -0.22 0.17", "O 94 (In2Ga) 2.48 -0.09 -0.31", "O 131 (In3Zn) 2.77 0.09 0.00", "O 114 (In3Zn) 2.77 -0.21 -0.01", "O 83 (In3Zn) 2.77 -0.08 0.05", "O 80 (In2Zn) 2.81 -0.51 0.05", "Zn 60 (4 O) 2.82 -0.13 0.12", "O 158 (In2Zn2) 2.86 0.19 -0.03", "In 17 (5 O) 3.58 0.12 0.02", "In 27 (6 O) 3.67 0.21 0.11", "O 153 (In3Zn) 3.70 -0.28 0.09", "O 121 (In4) 3.70 -0.17 0.15", "In 6 (6 O) 3.81 -0.13 0.09", "O 92 (In3) 3.84 -0.16 0.04", "O 97 (In2Zn) 3.91 -0.34 0.04", "O 85 (In2Zn) 3.96 -0.65 0.11", "In 19 (5 O) 4.00 -0.33 0.08"]}, "initial-state_shifts_in_r²SCAN_of_the_cell's_96_O": {"mean_change_from_the_perfect_film_of_the_12_within_4_Å_eV": 0.04, "greatest_eV": {"here": 0.79, "at_the_same_sites_in_the_perfect_film": 0.92}, "number_over_+0.8_eV": {"here": 0, "at_the_same_sites_in_the_perfect_film": 1}}, "rough_addition_to_the_shifts_beside_the_defect_if_it_were_alone,_with_no_background_or_free_carriers,_as_a_point_charge_in_the_film's_calculated_static_permittivity_eV": -0.18, "mean_seconds_for_one_hole_on_16_vCPUs,_with_the_last_two_starting_from_r²SCAN's_orbitals": {"the start in PBEsol": 302, "r²SCAN": 494, "LAK": 648, "HSE06": 2512}, "run_times": ["r²SCAN ground state, with core levels and field gradients, in VASP, 2 runs (168 to 169 atoms): 622 to 646 s each on 16 vCPUs (AMD EPYC, Intel Xeon).", "single points with a core hole in r²SCAN, then LAK, then HSE06, in VASP, 2 runs (169 atoms): 3,660 to 4,257 s each on 16 vCPUs (AMD EPYC).", "LAK ground state, with core levels and field gradients, in VASP (169 atoms): 932 s on 16 vCPUs (AMD EPYC).", "HSE06 ground state, with core levels and field gradients, in VASP (169 atoms): 2,455 s on 16 vCPUs (AMD EPYC)."]}